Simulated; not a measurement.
{"property": "binding of a point defect to a dislocation", "host": "SiC", "host_structure": "4H", "dislocation": "threading edge (a-type) dislocation", "burgers_vector": "1/3⟨11-20⟩, 3.08 Å long", "line": "[0001]", "glide_plane": "{1-100}", "form": "a bonding from a further search", "defect": "F in place of C", "series": ["Substitutes for C, and its vacancy, at the threading edge (a-type) dislocation in 4H-SiC, by defect", "F in place of C at the dislocations of 4H-SiC, by dislocation"], "definition": "The defect's energy in the perfect crystal less that at its best place found at the core, each over the same cell without it, so that a positive value means attraction. The defect is defined by the atoms added and removed, and may take any shape. The main value has the Fermi level at the middle of each method's own gap, and on each side the charge that HSE06 makes stable there, among those found. The cores' own bands keep their filling.", "cell": "A periodic cell of 480 atoms, 10.1 Å long along the line, has two straight dislocations of opposite sign. Each lies 14 Å from the nearest other, and the cell was strained to cancel its mean stress, except along the line. One dislocation takes the defect.", "method": "Plane-wave PAW DFT in our DFT code, at 0 K, with no vibrations or spin–orbit coupling. Every run has a cutoff of 330 eV (the middle of its fade, and below the program's default for many elements) and Gaussian smearing of 0.01 eV. r²SCAN relaxed the structures, at its own lattice. The values in HSE06 and a dielectric-dependent r²SCAN hybrid (15.1% exact exchange, which is 1/ε∞ in r²SCAN) are single points on those. Each supercell's energy follows our DFT code's search for lower electronic states, magnetic ones included. The reference is a perfect supercell of 480 atoms with the same length along the line. Forces are under 0.02 eV/Å, at the k-point (¼, ¼, ¼). Charged cells have Kumagai and Oba's correction, with r²SCAN's static permittivity (a mean of 10.0), and the two cells are aligned by the potential at the atoms farthest from the cores. A charge counts only where our own test finds its carriers bound to the defect, and not spread through the cell or along a core. A carrier that only a hybrid's own relaxation would trap is missed.", "search": "At the core the learned potential PET-MAD made 75 relaxations, from unlike sites and from random leaps. At each charge of the main search another learned potential relaxed 55 starts. DFT relaxed 25 structures: the lowest of those and some sites picked for their strain or bonding, and at other charges its own lowest and some with a bond opened. The perfect crystal was searched likewise, with 24 in DFT.", "known_errors": "This kind of calculation missed its small check against measurements. In Si, r²SCAN binds neutral O 44% and neutral B 90% more strongly than measured, and neutral Au 53% more weakly, though measurements average over sites. A weaker check of sites, mostly against images of nitride alloys, passed with 9 of 10: in eight cases in GaN, AlN and diamond (four from one experiment) r²SCAN puts the solute on the observed side of the core, as its size alone would, and in GaN it picks the dislocation that gathers more Al, but not the one that gathers more Mg. Binding energies in other hosts, and the charge levels, are unchecked. In 15 repeats, a cell with 1.8 times the atoms changed r²SCAN's binding by 0.025 eV (3%) on average, and by up to 0.08 eV (20%) for a charged dopant in GaAs. In 5, a longer line changed it by 0.016 eV (1%) on average. In 29 random cases, two searches from different seeds, one twice as wide and neither with exchanges of atoms, gave main values within 0.05 eV in 25. For a vacancy and an interstitial in SiC they differed by 0.6 and 0.7 eV (19 and 66%). In 6 cases the energy at some charge differed by over 0.1 eV, so the other charges and the levels are less sure. On 67 bindings in 14 semiconductors, r²SCAN in VASP differed by 0.024 eV (2%) on average, and at most by 0.18 eV (43%), for Cu in InP. That leaves out five in which VASP ended in another spin state, and those in which it gave no value. In 58 tests of r²SCAN, PBEsol and RPBE on small cells, these settings gave forces within 0.5% of those at 600 eV with the default cores.", "doubts": ["Some of these results are doubtful; see the notes after them."], "charge": {"at_the_core": 0, "in_the_perfect_crystal": 1}, "binding_energy_eV": {"r²SCAN": 5.48, "HSE06": 5.34, "dielectric-dependent r²SCAN hybrid": 5.55}, "agreement": "All find attraction. They span 0.21 eV, or 4% of their mean size.", "by_charge": {"+3": {"r²SCAN at the core": "not calculated", "r²SCAN in the perfect crystal": "4 Si at 1.90–2.33 Å, 0.0 μB"}, "+2": {"r²SCAN at the core": "2 Si at 1.77–1.79 Å, 1.0 μB, but not stable while the clean core is neutral, so the core itself may hold these carriers", "r²SCAN in the perfect crystal": "2 Si at 1.87 Å, 1.0 μB"}, "+1": {"r²SCAN at the core": "1 Si at 1.59 Å, 0.0 μB", "r²SCAN in the perfect crystal": "2 Si at 1.78–1.79 Å, 0.0 μB", "binding_eV": {"r²SCAN": 5.06, "HSE06": 5.0}}, "0": {"r²SCAN at the core": "1 Si at 1.59 Å, 1.0 μB", "r²SCAN in the perfect crystal": "1 Si at 1.65 Å, 1.0 μB", "binding_eV": {"r²SCAN": 6.62, "HSE06": 6.67}}, "−1": {"r²SCAN at the core": "1 Si at 1.57 Å, 0.0 μB, but not stable while the clean core is neutral, so the core itself may hold these carriers", "r²SCAN in the perfect crystal": "1 Si at 1.62 Å, 0.0 μB"}, "−3": {"r²SCAN at the core": "changes the other dislocation's bonds, probably by passing carriers to it", "r²SCAN in the perfect crystal": "not calculated"}}, "charge_levels": {"about": "Transitions between the charges that count, in eV above the perfect crystal's valence edge, so with no shallow, hydrogen-like ones. HSE06 has only the charges that r²SCAN makes stable in or near its gap, at the core or in the crystal. The core's are given only within the window in which the clean core stays neutral, as judged by the clean array's bands and by opening or forming a bond to trap two carriers, with like trials of one. Here it's narrowed by a deeper trap, which separate runs found by relaxing a guest's charged form without the guest.", "r²SCAN": {"crystal's_gap": 2.61, "in_the_perfect_crystal": {"+3/+1": 0.73, "+1/0": 2.44, "0/−1": 2.54}, "window": [0.69, 1.22], "at_the_core": {"+1/0": 0.88}, "binding_eV_with_the_Fermi_level_at_the_window's_ends": [4.98, 5.4]}, "HSE06": {"crystal's_gap": 3.14, "in_the_perfect_crystal": {"+3/+1": 1.11, "+1/0": 2.9, "0/−1": 2.96}, "window": [0.97, 1.71], "at_the_core": {"+1/0": 1.23}, "binding_eV_with_the_Fermi_level_at_the_window's_ends": [4.72, 5.48]}}, "by_place": {"about": "r²SCAN's binding at each unlike place that it relaxed, with the charge +1 there and in the perfect crystal. The crystal has hexagonal and cubic sites, and the reference is the lower, so a place of the other sort includes their difference.", "columns": ["x from the core's middle (Å)", "y", "the clean site's volume (% over the crystal's)", "nearest atoms", "binding (eV)"], "rows": [[-0.8, -0.3, 17.8, "1 Si at 1.59 Å", 5.06], [0.4, 2.1, 17.8, "2 Si at 1.78 Å", 4.84], [0.6, -1.3, 35.0, "1 Si at 1.70 Å", 4.44], [-0.1, -1.3, 35.0, "1 Si at 1.67 Å", 3.98], [-0.9, 1.3, -4.9, "2 Si at 1.77 Å", 3.34], [0.4, 3.8, -10.8, "3 Si at 1.82–2.09 Å", 0.88], [-5.1, 9.3, 0.2, "2 Si at 1.75–1.78 Å", -0.19, "between the dislocations"]]}, "structures_in_r²SCAN": {"about": "Of the main states. Atoms are given in Å from the guest, with z along the line, and at the core y normal to {1-100}. The crystal's nearest neighbours are 1.89 Å apart. A Löwdin charge depends on its basis, and suits only a comparison of the two places.", "clean_core": {"period_ang": 10.08, "in_10.08_ang_of_line": {"rings_of_3_4_5_or_7_atoms": {"4": 1, "5": 2, "7": 2}, "atoms_without_their_four_usual_neighbours": {"C bonded to 1 C and 3 Si": 2, "C bonded to 3 Si": 3, "Si bonded to 3 C": 3, "Si bonded to 3 C and 1 Si": 2}}, "shortest_and_longest_bonds_ang": {"Si–C": [1.74, 2.07], "Si–Si": [2.21, 2.21], "C–C": [1.63, 1.63]}, "least_and_greatest_bond_angle_deg": [81, 135]}, "at_the_core": {"ang_from_the_core's_middle": 0.8, "side": "level with its middle", "clean_site's_Voronoi_volume_percent_over_the_crystal's": 17.8, "clean_site's_neighbours": {"Si": 3}, "electron's_potential_energy_at_the_clean_site_over_the_far_atoms'_eV": 0.91, "nearest_atoms": "1 Si at 1.59 Å", "ang_off_its_site": 2.44, "host_atoms_that_moved_over_0.3_bonds": 0, "Lowdin_charge_e": -0.47, "moment_added_to_the_cell_muB": 1.0, "guest's_Hirshfeld_moment_muB": 0.05, "atoms": ["F 0.00 0.00 0.00", "Si -1.45 0.41 0.51", "C 2.08 -0.82 -0.24", "C -1.27 0.24 2.35", "C -1.68 2.09 -0.19", "Si 1.78 -0.46 -2.01", "C -2.64 -0.75 -0.18", "Si 1.35 -2.41 0.46", "C -1.25 0.38 -2.73", "Si 1.04 1.96 -2.15", "Si -0.24 3.08 0.44", "Si -0.03 1.40 2.96", "C -0.38 -3.26 -0.16", "Si -2.15 -2.50 0.45", "Si -2.51 -0.71 -2.08", "Si -0.64 -1.52 2.97", "Si -1.72 2.03 -2.11"]}, "in_the_perfect_crystal": {"nearest_atoms": "2 Si at 1.78–1.79 Å", "ang_off_its_site": 0.87, "host_atoms_that_moved_over_0.3_bonds": 0, "Lowdin_charge_e": -0.41, "moment_added_to_the_cell_muB": 0.0, "charge_correction_eV": 0.09, "atoms": ["F 0.00 0.00 0.00", "Si 0.00 1.36 1.15", "Si 0.00 -0.61 -1.69", "Si 1.45 -1.72 1.24", "Si -1.45 -1.72 1.24", "C 1.57 0.23 -2.06", "C -1.57 0.23 -2.06", "C -1.56 2.04 0.50", "C 1.56 2.04 0.50", "Si -1.55 2.01 -1.41", "Si 1.55 2.01 -1.41", "C -2.96 -0.71 0.52", "C 2.96 -0.71 0.52", "C 0.00 -2.44 -1.96", "C 0.00 1.07 2.99"]}}, "notes_on_the_results": {"doubts": ["In r²SCAN the clean cell would itself take up charge at that Fermi level, so the neutral line isn't the true reference there.", "The cell's two cores are bonded differently, and the defect's has more dangling bonds than the other, so a better rebuilt core would probably bind less."]}, "run_times": ["r²SCAN relaxation of the host alone in the dipole's cell, with a search for lower electronic states, in our DFT code (480 atoms): 604 s on 16 vCPUs (AMD EPYC).", "a search of a defect's sites and shapes, with the learned potential PET-MAD, 2 runs (480 atoms): 231 to 289 s each on 16 vCPUs (Intel Xeon).", "r²SCAN relaxation of the defect in the dipole's cell, with a search for lower electronic states, in our DFT code, 25 runs (480 atoms): 20 to 53 s each on one H100.", "relaxations with a learned potential, and not DFT, 11 runs (480 atoms): 5 to 18 s each on one shared H100.", "r²SCAN relaxation of the host after the guest has left, in the dipole's cell, with a search for lower electronic states, in our DFT code, 7 runs (480 atoms): 22 to 31 s each on one H100.", "HSE06 single point of the defect in the dipole's cell, with a search for lower electronic states, in our DFT code, 4 runs (480 atoms): 25 to 26 s each on one H100.", "HSE06 single point of the host alone in the dipole's cell, with a search for lower electronic states, in our DFT code (480 atoms): 24 s on one H200.", "r²SCAN relaxation of carriers that the clean core traps, in the dipole's cell, with a search for lower electronic states, in our DFT code, 13 runs (480 atoms): 650 to 3,974 s each on 16 vCPUs (AMD EPYC, Intel Xeon).", "HSE06 single point of carriers that the clean core traps, in the dipole's cell, with a search for lower electronic states, in our DFT code, 2 runs (480 atoms): 26 to 27 s each on one H200.", "HSE06 single point of carriers that the clean core traps, in the dipole's cell, with a search for lower electronic states, in our DFT code, 4 runs (480 atoms): 965 to 1,802 s each on 16 vCPUs (AMD EPYC, AMD EPYC 9755, Intel Xeon).", "r²SCAN relaxation of the host after the guest has left, in the dipole's cell, with a search for lower electronic states, in our DFT code (480 atoms): 831 s on 16 vCPUs (Intel Xeon).", "dielectric-dependent r²SCAN hybrid single point of the defect in the dipole's cell, with a search for lower electronic states, in our DFT code (480 atoms): 33 s on one H100.", "dielectric-dependent r²SCAN hybrid single point of the host alone in the dipole's cell, with a search for lower electronic states, in our DFT code (480 atoms): 31 s on one H200.", "r²SCAN relaxation of the host alone in the perfect supercell, with a search for lower electronic states, in our DFT code (480 atoms): 204 s on 16 vCPUs (AMD EPYC).", "r²SCAN relaxation of the defect in the perfect supercell, with a search for lower electronic states, in our DFT code, 24 runs (480 atoms): 17 to 33 s each on one H100.", "HSE06 single point of the defect in the perfect supercell, with a search for lower electronic states, in our DFT code, 4 runs (480 atoms): 23 to 24 s each on one H100.", "HSE06 single point of the host alone in the perfect supercell, with a search for lower electronic states, in our DFT code (480 atoms): 27 s on one H100.", "dielectric-dependent r²SCAN hybrid single point of the defect in the perfect supercell, with a search for lower electronic states, in our DFT code (480 atoms): 31 s on one H100.", "dielectric-dependent r²SCAN hybrid single point of the host alone in the perfect supercell, with a search for lower electronic states, in our DFT code (480 atoms): 33 s on one H100."]}